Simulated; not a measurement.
{"series": "Cu(iPr-amd)* + H* → Cu* + HiPr-amd* (HiPr-amd is N,N'-diisopropylacetamidine, C8H18N2) (iPr-amd is N,N'-diisopropylacetamidinate, C8H17N2) on θ-CuAl₂(001)", "what_changes": "the layer that covers the face", "about": "These values are gathered from the members' own records, and the series may have further members that aren't given here. A pair of members is compared in the methods that have both. The methods disagree on it if two put it in opposite orders, each by more than any stated margin, and it's otherwise too close to tell if one is within that margin. Signs are counted likewise. A percentage is null where the mean size is within the margin. Agreement between methods doesn't show that they're right.", "quantities": [{"quantity": "the top above the reactants, in eV", "methods_and_checks": ["Plane-wave PAW DFT. rev-vdW-DF2 made the structures and vibrations, from starts that learned potentials proposed, and r²SCAN+rVV10, optB88-vdW and RPBE are single points on those structures. optB88-vdW is close kin to rev-vdW-DF2, so their agreement shows little. RPBE has no dispersion, so it binds large fragments too weakly, to the slab and to each other. A star marks what is adsorbed. Energies are electronic, with no zero-point energy unless they say so. PET-MAD ran with D3 dispersion. A covered cell keeps its whole layer, and no barrier to getting through that is counted. Against 15 barriers of small molecules on Ru, Rh, Ir and NiAl, derived from measurements (three are those of functionals that match molecular beams, one of them RPBE), the mean absolute error was 0.41 eV (46% of the mean size) in rev-vdW-DF2, 0.50 (55%) in r²SCAN+rVV10, 0.35 (39%) in optB88-vdW and 0.16 (18%) in RPBE. On average rev-vdW-DF2 put the 7 from the gas 0.56 eV (77%) too low, the 5 splittings on the surface 0.29 eV (31%) too low and the 3 recombinations 0.28 eV (22%) too high. In rev-vdW-DF2, 29 differences between them of over 0.2 eV (0.87 on average) were 58% off, and 86% had the right sign. So rev-vdW-DF2 missed our pass mark (0.2 eV and 25%, with differences under 50% off and 85% right in sign). RPBE met it. Trends between faces are barely tested. No measured case had a halogen, a precursor or a large ligand, or was on Mo or a silicide. That check is of clean faces. Among spectators only two values were checked, water's binding among O on Ru and CO's barrier to burning among O on Rh (with 0.44 of a layer, against the measured 0.5), and the mean absolute error was 0.18 eV (20% of the mean size) in rev-vdW-DF2, 0.33 (37%) in r²SCAN+rVV10, 0.18 (21%) in optB88-vdW and 0.27 (30%) in RPBE. These are too few for a pass."], "members": [{"member": "none", "rev-vdW-DF2": 1.39, "r²SCAN+rVV10": 1.38, "optB88-vdW": 1.51, "RPBE": 1.48}, {"member": "H*, 30 in the cell, or 16.4 a nm²", "note": "Its own record lists doubts. ", "rev-vdW-DF2": 2.27, "r²SCAN+rVV10": 2.12, "optB88-vdW": 2.54, "RPBE": 2.26}], "agreement": {"margin": 0.05, "all methods but RPBE": {"on_each_member's_sign": {"agree": 2, "disagree": 0}, "on_each_pair's_order": {"agree": 1, "disagree": 0}}, "all methods": {"on_each_member's_sign": {"agree": 2, "disagree": 0}, "on_each_pair's_order": {"agree": 1, "disagree": 0}}, "r²SCAN+rVV10 against rev-vdW-DF2": {"on_each_member's_sign": {"agree": 2, "disagree": 0}, "on_each_pair's_order": {"agree": 1, "disagree": 0}, "mean_difference": -0.08, "mean_absolute_difference_as_percent_of_the_mean_size": 4.4, "mean_absolute_difference_in_changes_between_members_as_percent_of_their_mean_size": 15.9}, "optB88-vdW against rev-vdW-DF2": {"on_each_member's_sign": {"agree": 2, "disagree": 0}, "on_each_pair's_order": {"agree": 1, "disagree": 0}, "mean_difference": 0.195, "mean_absolute_difference_as_percent_of_the_mean_size": 10.7, "mean_absolute_difference_in_changes_between_members_as_percent_of_their_mean_size": 17.0}, "RPBE against rev-vdW-DF2": {"on_each_member's_sign": {"agree": 2, "disagree": 0}, "on_each_pair's_order": {"agree": 1, "disagree": 0}, "mean_difference": 0.04, "mean_absolute_difference_as_percent_of_the_mean_size": 2.7, "mean_absolute_difference_in_changes_between_members_as_percent_of_their_mean_size": 11.4}}}]}